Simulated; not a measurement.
{"formula": "Rb5Tl9", "space_group": "P-62m", "property": "relaxed structure and formation energy", "method": {"name": "r²SCAN", "program": "our DFT code", "known_error": "On alloys and other crystals with few anions or none in our tests, it missed measured formation enthalpies by 0.05 eV per atom and volumes by 1.5% on average. Its competing phases and elements may have used any of our builds. Put on one zero, their energies agreed within 0.13 meV per atom in nine of ten, but about one magnetic run in fifty ended in another state."}, "notes": ["A learned potential took the relaxation's first steps, and DFT finished it. No distortion of lower symmetry was looked for, except any that an order of spins or orbitals brings, so the crystal may be unstable against one.", "The values with spin–orbit coupling rest on a further run, with no atom moved. All the others leave it out. In our tests on six compounds, our DFT code and VASP differed by 0.01 eV per atom on average in the coupling's effect on the formation energy.", "The hull is built from a list of measured and predicted phases of these elements, in the same method. Most of those were relaxed by a learned potential and then loosely by DFT, which in a few left the potential's cell as it was.", "Without spin–orbit coupling, which lowers free atoms of Tl, Pb, Bi and Po, the cohesive energy is too high.", "The states at the Fermi level are averaged over about 0.1 eV.", "A label such as Rb1 counts that element's sites, in the structure's order.", "The formation energy is relative to bcc Rb and hcp Tl.", "Our list of phases has no other structure of this formula, so none was compared."], "values": {"formation_energy_eV_per_atom": -0.171, "energy_above_hull_meV_per_atom": 0, "cohesive_energy_eV_per_atom": 1.78, "band_gap_eV": 0.0, "states_at_fermi_level_per_eV_per_atom": 0.44, "unenhanced_sommerfeld_coefficient_mJ_per_K2_per_mol_of_atoms": 1.03, "density_g_per_cm3": 6.73, "volume_Å3_per_atom": 39.97, "magnetic_order": "none", "formation_energy_with_spin_orbit_eV_per_atom": -0.209, "band_gap_with_spin_orbit_eV": 0.0, "states_at_fermi_level_with_spin_orbit_per_eV_per_atom": 0.43, "dimensions_of_bonding": 3, "is_polar": false, "nearest_neighbours_Å": {"Tl–Tl": 3.11, "Rb–Tl": 3.77}, "neighbours": {"Rb1": "12 Tl (6 at 4.24 and 6 at 4.30 Å) and 6 Rb at 4.38 Å", "Rb2": "9 Tl (6 at 4.10 and 3 at 4.23 Å) and 6 Rb at 4.63 Å", "Rb3": "9 Tl at 3.82 to 4.11 Å and 6 Rb (4 at 4.21 to 4.38 and 2 at 4.95 Å)", "Rb4": "8 Tl at 3.77 to 4.31 Å and 5 Rb (1 at 4.21, 2 at 4.26 and 2 at 4.63 Å)", "Tl1": "6 Tl (3 at 3.12 and 3 at 3.47 Å) and 6 Rb (3 at 4.09 and 3 at 4.11 Å) [icosahedron]", "Tl2": "8 Tl (4 at 3.12, 2 at 3.47 and 2 at 3.88 Å) and 4 Rb (2 at 3.77 and 2 at 4.23 Å) [distorted icosahedron]", "Tl3": "6 Tl (3 at 3.36 and 3 at 3.41 Å) and 6 Rb (3 at 3.86 and 3 at 4.31 Å) [distorted icosahedron]", "Tl4": "4 Tl (3 at 3.12 and 1 at 3.25 Å) and 6 Rb at 3.84 to 4.10 Å", "Tl5": "7 Tl at 3.24 to 3.58 Å and 5 Rb at 3.81 to 4.30 Å [icosahedron]", "Tl6": "9 Tl at 3.11 to 3.50 Å and 3 Rb (2 at 3.82 and 1 at 4.24 Å) [icosahedron]"}, "lowest_mixture_of_other_formulas": [{"formula": "Rb8Tl11", "space_group": "R-3c", "share_of_atoms": 0.626, "formation_energy_eV_per_atom": -0.195, "structure_is_from": "the Materials Project"}, {"formula": "RbTl3", "space_group": "Cmcm", "share_of_atoms": 0.374, "formation_energy_eV_per_atom": -0.129, "structure_is_from": "OQMD"}], "energy_above_that_mixture_meV_per_atom": -1}, "structure": {"cell": {"a": 10.425, "c": 17.834}, "sites": [["Rb", "1a", 0, 0, 0], ["Rb", "2d", "1/3", "2/3", 0.5], ["Rb", "6i", 0.2743, 0, 0.1857], ["Rb", "6i", 0.6133, 0, 0.3141], ["Tl", "2e", 0, 0, 0.3512], ["Tl", "3g", 0.785, 0, 0.5], ["Tl", "4h", "1/3", "2/3", 0.1542], ["Tl", "6i", 0.2822, 0, 0.409], ["Tl", "6i", 0.6246, 0, 0.1005], ["Tl", "6j", 0.1722, 0.4643, 0]], "relaxed_in": "r²SCAN", "before_relaxation": {"source": "a calculated one from the Materials Project", "space_group": "P-62m", "cell": {"a": 10.438, "c": 17.842}, "sites": [["Rb", "1a", 0, 0, 0], ["Rb", "2d", "1/3", "2/3", 0.5], ["Rb", "6i", 0.2733, 0, 0.1856], ["Rb", "6i", 0.613, 0, 0.3148], ["Tl", "2e", 0, 0, 0.3512], ["Tl", "3g", 0.7862, 0, 0.5], ["Tl", "4h", "1/3", "2/3", 0.1545], ["Tl", "6i", 0.2821, 0, 0.4089], ["Tl", "6i", 0.6205, 0, 0.1018], ["Tl", "6j", 0.1731, 0.4629, 0]]}}, "notes_on_the_results": {"notes": ["The relaxed crystal is itself among the listed phases, one from the Materials Project, and the Materials Project or the COD lists a sample in its space group.", "No lower state came from starting with parallel or opposed spins."]}, "run_times": {"relaxation_and_ground_state": ["The learned potential PET-MAD, first guess at the structure, which DFT may not use (42 atoms): 16 s on 4 vCPUs (Intel Xeon).", "Our DFT code, r²SCAN single point, 10 runs: from 27 s (42 atoms, 32 k-points, light settings) to 64 s (42 atoms, 32 k-points, spin-polarised, light settings) on 16 vCPUs, summing to 6.9 min.", "Our DFT code, r²SCAN relaxation, 2 runs (42 atoms): 61 s (75 k-points, 4 steps) and 81 s (48 k-points, 8 steps) on 16 vCPUs (Intel Xeon).", "Our DFT code, r²SCAN single point with band energies (42 atoms, 48 k-points, bands at 39 k-points): 69 s on 16 vCPUs (Intel Xeon).", "Our DFT code, r²SCAN single point with density of states (42 atoms, 18 k-points, 144-point k-mesh for the density of states): 69 s on 16 vCPUs (Intel Xeon).", "Our DFT code, r²SCAN+SOC single point with density of states (42 atoms, 18 k-points, 144-point k-mesh for the density of states): 5.6 min on 16 vCPUs (Intel Xeon).", "Together these used 4.6 vCPU-hours."]}}